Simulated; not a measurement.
{"formula": "KNaSiF6", "space_group": "Pnma", "property": "Bader charges", "method": {"name": "r²SCAN, with Bader's analysis of the density", "program": "our DFT code", "known_error": "In our tests on over 100 crystals, our DFT code's and VASP's mean charges of an element differed by 0.01 e in the median, and by about 0.3 e at most, in perchlorates, where our DFT code's match a calculation with all the electrons."}, "notes": ["A Bader charge is not an oxidation state: in a salt it's usually smaller, and in an alloy it also counts how the atoms share the space.", "Our own script averages the atoms' charges, and gives any maximum of the density on a bond between two like atoms of a non-metal or metalloid to those atoms.", "The remaining notes are on the crystal's structure and ground state.", "The gap of a halide in r²SCAN is typically 25 to 35% too narrow, by our tests."], "values": {"mean_charges_e": {"K": 0.92, "Na": 0.92, "Si": 3.41, "F": -0.88}, "mean_basin_volumes_Å3": {"K": 18.9, "Na": 8.6, "Si": 2.3, "F": 14.9}}, "structure": {"cell": {"a": 9.34, "b": 5.397, "c": 9.606}, "sites": [["K", "4c", 0.0216, 0.25, 0.1744], ["Na", "4c", 0.3754, 0.25, 0.9486], ["Si", "4c", 0.2298, 0.25, 0.5781], ["F", "4c", 0.1096, 0.25, 0.4424], ["F", "4c", 0.3479, 0.25, 0.7112], ["F", "8d", 0.1307, 0.0269, 0.654], ["F", "8d", 0.1754, 0.5273, -0.0056]], "relaxed_in": "r²SCAN", "starting_structure": "a measured one from the Crystallography Open Database"}, "ground_state": {"method": "r²SCAN", "program": "our DFT code", "energy_above_hull_meV_per_atom": 6, "magnetic_order": "none"}, "run_times": {"this_property": ["Our DFT code, r²SCAN single point with Bader charges (36 atoms, 90 k-points): 20 s on 16 vCPUs (AMD EPYC)."]}}